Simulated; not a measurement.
{"formula": "Rb5InPb8", "space_group": "R-3m", "property": "Seebeck coefficient against doping and temperature", "of": {"carriers": "holes"}, "method": {"name": "Boltzmann equation at a constant relaxation time, on r²SCAN's bands with spin–orbit coupling", "program": "The DFT code and BoltzTraP2 26.3.1", "known_error": "In our tests on 18 doped crystals with gaps under 1 eV in r²SCAN, it missed 76 measured coefficients by 24 μV/K in the median, and nine in ten by under 100. Our checks add no k-points between the lines that a note describes, so a value can occasionally be off by several times what they show, above all where many bands cross near an edge, as in a supercell."}, "notes": ["Each mass is that of one parabolic band with as many holes and the same conductivity or Seebeck coefficient. Those are of the holes alone, and count the undoped crystal's own among them.", "While one sign of carrier conducts, the coefficient depends on how the relaxation time changes with energy, and not on its length. The second set of values has scattering in proportion to the density of states, which in doped crystals missed measurements by more, nearly always falling short, and sometimes had the wrong sign.", "The highest power factor is sought among the dopings of 10¹⁷ to 10²¹ per cm³ that give the coefficient the carriers' own sign, and leave the Fermi level within 0.5 eV of the gap.", "Doping only moves the Fermi level in the static crystal's bands, which is crude at 10²¹ per cm³. Phonon drag and polarons are left out, and whether the crystal can be so doped or so heated isn't calculated.", "The remaining notes are on the crystal's structure and ground state.", "Without spin–orbit coupling, the gap in r²SCAN of a compound of Pb, Bi or Po can be far wider than the real one, as it is in PbTe and Bi₂Te₃."], "caution": "Some of these results are doubtful; see the notes after them.", "structure": {"cell": {"a": 7.095, "c": 38.79}, "sites": [["Rb", "3a", 0, 0, 0], ["Rb", "6c", 0, 0, 0.181], ["Rb", "6c", 0, 0, 0.2798], ["In", "3b", 0, 0, 0.5], ["Pb", "6c", 0, 0, 0.3747], ["Pb", "18h", 0.157, 0.843, 0.5645]], "relaxed_in": "r²SCAN", "starting_structure": "a calculated one from the Materials Cloud three-dimensional crystals database, as copied in the data set Massive Atomic Diversity"}, "values": {"net_doping_per_cm3": [1e+18, 1e+19, 1e+20, 1e+21], "seebeck_coefficient_microvolt_per_K": {"300 K": [559, 363, 178, 34], "600 K": [42, 343, 248, 58], "900 K": [14, 73, 241, 83]}, "seebeck_coefficient_with_scattering_by_density_of_states_microvolt_per_K": {"300 K": [513, 318, 136, 47], "600 K": [-33, 280, 214, 53], "900 K": [-1, 50, 212, 65]}, "seebeck_coefficient_by_axis_microvolt_per_K": {"a": {"300 K": [559, 363, 177, 34], "600 K": [43, 343, 248, 57], "900 K": [15, 74, 241, 81]}, "c": {"300 K": [544, 354, 216, 26], "600 K": [-67, 332, 296, 113], "900 K": [-61, 11, 283, 153]}}, "conductivity_over_relaxation_time_1e18_per_ohm_m_s": {"300 K": [0.057, 0.56, 5.4, 44], "600 K": [0.34, 0.59, 4.8, 38], "900 K": [2.0, 2.0, 4.6, 33]}, "conductivity_over_relaxation_time_by_axis_1e18_per_ohm_m_s": {"a": {"300 K": [0.084, 0.84, 8.0, 65], "600 K": [0.5, 0.88, 7.2, 56], "900 K": [2.9, 3.0, 6.8, 48]}, "c": {"300 K": [0.0013, 0.013, 0.1, 1.6], "600 K": [0.012, 0.017, 0.14, 1.6], "900 K": [0.084, 0.083, 0.17, 1.7]}}, "undoped_seebeck_coefficient_microvolt_per_K": {"300 K": -136, "600 K": -28, "900 K": 7}, "undoped_seebeck_coefficient_with_scattering_by_density_of_states_microvolt_per_K": {"300 K": -375, "600 K": -90, "900 K": -6}, "undoped_seebeck_coefficient_by_axis_microvolt_per_K": {"a": {"300 K": -131, "600 K": -27, "900 K": 8}, "c": {"300 K": -441, "600 K": -136, "900 K": -68}}, "undoped_conductivity_over_relaxation_time_1e18_per_ohm_m_s": {"300 K": 0.0027, "600 K": 0.34, "900 K": 2.0}, "undoped_conductivity_over_relaxation_time_by_axis_1e18_per_ohm_m_s": {"a": {"300 K": 0.004, "600 K": 0.5, "900 K": 2.9}, "c": {"300 K": 0.00012, "600 K": 0.012, "900 K": 0.084}}, "undoped_carriers_of_each_sign_per_cm3": {"300 K": 2e+16, "600 K": 3.2e+18, "900 K": 2.3e+19}, "fermi_level_below_the_valence_band_top_eV": {"300 K": [-0.11, -0.05, 0.03, 0.19], "600 K": [-0.2, -0.14, -0.02, 0.18], "900 K": [-0.2, -0.19, -0.08, 0.17]}, "conductivity_mass_in_electron_masses": {"300 K": [0.5, 0.5, 0.53, 0.64], "600 K": [0.57, 0.57, 0.58, 0.74], "900 K": [0.66, 0.66, 0.67, 0.86]}, "seebeck_mass_in_electron_masses": {"300 K": [1.7, 1.7, 1.7, 1.1], "600 K": [1.6, 1.6, 1.6, 0.98], "900 K": [1.4, 1.4, 1.4, 0.96]}, "highest_power_factor_over_relaxation_time_1e10_W_per_m_K2_s": {"300 K": 18, "600 K": 35, "900 K": 40}, "doping_at_that_power_factor_per_cm3": {"300 K": 3e+20, "600 K": 3e+20, "900 K": 3e+20}, "seebeck_coefficient_at_that_power_factor_microvolt_per_K": {"300 K": 114, "600 K": 171, "900 K": 175}, "gap_of_these_bands_eV": 0.39}, "ground_state": {"method": "r²SCAN", "program": "dft", "energy_above_hull_meV_per_atom": 0, "magnetic_order": "none"}, "notes_on_the_results": {"notes": ["The undoped crystal's own electrons and holes change the coefficient by 10 μV/K or more up to 10¹⁹ per cm³ at 600 K and up to 10²⁰ at 900 K, and the second set's often at heavier doping and lower temperature too. Those values hang on the gap, and on giving electrons and holes the same relaxation time. r²SCAN usually makes a gap too narrow. HSE06 gives these bands a gap of 0.50 eV.", "The bands have a gap of 0.39 eV, against a gap of 0.30 eV without spin–orbit coupling.", "The sums count the calculated bands' states within 1.2 eV of the band edges, with BoltzTraP2's limit on the Fermi function's argument (fd._FD_XMAX) set to 60. For the second set, our script finds the mean squared velocity at each energy in bins of 0.005 meV, on up to eight randomly shifted k-meshes.", "BoltzTraP2 interpolated the bands from 310 k-points that symmetry leaves distinct, and misses further points near the edges by about 1 meV. The crystal's lattice planes lie up to 12.9 Å apart, so each k-point near a band edge was put on a line of 12 across the zone, at right angles to those planes. As a check, the sums were repeated with lines of half as many, and with a Fourier series that is smoother from one line to the next, each time with other random shifts. That changes the given tables of Seebeck coefficients and conductivities by 4% or less, with a coefficient's size taken as at least 86 μV/K and at most 500.", "The undoped values hang on the gap, and the coefficient above all on the assumption that electrons and holes have the same relaxation time. At 900 K the two sets disagree even in its sign, so the bands alone don't settle it. At 300 K they hold only for a perfect crystal, since a real one's defects can outnumber so few carriers.", "The values without an axis are for grains of all orientations side by side. It can conduct under 5% as well along c as it does at best, so the coefficient there is of little use, and a few carriers of the other sign can set it."]}, "run_times": {"this_property": ["r²SCAN+SOC single point with band energies, 3 runs (14 atoms, 32 k-points): from 31 s (bands at 12 k-points) to 2.1 min (bands at 134 k-points) on 16 vCPUs (Intel Xeon), summing to 3.9 min.", "r²SCAN+SOC single point with band energies (14 atoms, 32 k-points, bands at 118 k-points): 4.5 min on 16 vCPUs (Intel Xeon).", "BoltzTraP2, band interpolation and Boltzmann transport, 3 runs (14 atoms, 12 bands): from 14 s (310 irreducible k-points) to 15 s (267 irreducible k-points) on 4 vCPUs (Intel Xeon), summing to 43 s.", "Together these used 2.3 vCPU-hours."]}}